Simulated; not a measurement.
{"formula": "Y2MgSe4", "space_group": "Fd-3m", "property": "point defect", "of": {"defect": "Y on Mg's site"}, "method": {"name": "DD-RSH-CAM supercell at one k-point, with the atoms held where r²SCAN+rVV10 left them after a search in PBEsol, and corrected for its size", "program": "VASP 6.6.1, with our DFT code for the band gap and the permittivities, and pydefect 0.10.1 for the correction", "known_error": "This sort of defect wasn't checked systematically, but donors' levels deeper than 0.1 eV were 0.4 eV from measured ones on average, and anion vacancies' 0.2 eV."}, "notes": ["Charges from +1 to −1 were calculated, in a supercell of 56 atoms whose images lie 11.6 Å apart. There, at one mean-value k-point, away from Γ, VASP relaxed nine defect structures with PBEsol, and then, with r²SCAN+rVV10, the best at each charge that the defect held. A relaxation stops, often at its first step in the second functional, once it is predicted to gain under 4 meV more in the first or 8 meV in the second, and that gain is counted. One that runs out of steps may have up to 50 meV left. The size correction (after Kumagai and Oba) uses a static permittivity of 12.1.", "Only the nearest neighbours are listed, so longer bonds may be left out.", "A shallow level's depth isn't the hybrid's own, since the model takes its mass and permittivity from the study in r²SCAN.", "The remaining notes are on the crystal's structure and ground state.", "The gap in r²SCAN+rVV10 is typically 20 to 30% too narrow, by our tests."], "caution": "Some of these results are doubtful; see the notes after them.", "values": {"host_band_gap_eV": 2.66, "stable_charges": [1, 0], "transition_levels": [{"charges": "+1/0", "above_valence_band_eV": 2.63, "below_conduction_band_eV": 0.04, "kind": "shallow donor"}]}, "structure": {"origin_choice": 2, "cell": {"a": 11.588}, "sites": [["Y", "16c", 0, 0, 0], ["Mg", "8b", 0.375, 0.375, 0.375], ["Se", "32e", 0.2459, 0.2459, 0.2459]], "relaxed_in": "r²SCAN+rVV10", "starting_structure": "a calculated one from the Materials Project"}, "ground_state": {"method": "r²SCAN+rVV10", "program": "our DFT code", "energy_above_hull_meV_per_atom": 7, "magnetic_order": "none"}, "notes_on_the_results": {"notes": ["VASP then ran DD-RSH-CAM on two of the defect's structures and on the perfect cell, with the atoms held. Those are the states that were stable in r²SCAN or might become so, and the hybrid hasn't tested any other charge. The valence-band top is the perfect cell's highest level, moved by r²SCAN's step from its k-point to the true top, and the gap of 2.7 eV is DD-RSH-CAM's by our DFT code. DD-RSH-CAM's share of exact exchange falls from 100% at short range to 18% at long range, which is the inverse of the crystal's electronic permittivity, and is half way between at 0.4 Å.", "As the Fermi level rises through the gap, the defect's charge goes from +1 to 0. (+1/0) is shallow: no deeper state of its electron was found, and a hydrogen-like model with a calculated band mass of 0.39 free-electron masses binds it by roughly 0.036 eV. No negative state was found to be stable in the gap.", "Counting from the valence-band top, the study from r²SCAN+rVV10's energies, in HSE06's gap of 2.2 eV, has (+1/0) shallow, about 0.036 eV from the conduction-band bottom by a hydrogen-like model.", "At a charge of +1, it has 4 Se at 2.71 Å, where Mg had 4 Se at 2.59 Å.", "In DD-RSH-CAM some of the charge is in a band at a charge of 0, so that state is left out.", "At a charge of −1 the extra electrons spread widely from each of the search's usual starting structures that settled in PBEsol, whose conduction band lies too low. So three distorted starting structures were relaxed again at a k-point where that band lies 0.68 eV higher. None gave a settled structure with those electrons localised in the gap. A DX centre isn't ruled out.", "These further numbers aren't settled. A state at a charge of 0 isn't counted, since some of the charge is in a band. If it is counted, then by DD-RSH-CAM's own states, at +1 and 0, (+1/0) lies 0.18 eV inside the conduction band. The energy of so spread an electron depends on the cell. At its one k-point, the perfect crystal's lowest empty level lies 0.54 eV above the conduction-band bottom, and the electron gains up to 0.28 eV by exchange with itself."]}, "run_times": {"this_property": ["Our DFT code, r²SCAN DFPT permittivity and Born charges with their ground state (14 atoms, 4×4×4 k-mesh, further k-points of its own for the field's response): 11 s on 16 vCPUs (AMD EPYC).", "Our DFT code, RPA@r²SCAN dielectric matrix at one q-point with its ground state (14 atoms, 1 k-point, 1,623 empty bands, 150 eV screening cutoff): 32 s on 16 vCPUs (AMD EPYC).", "Our DFT code, DD-RSH-CAM single point (14 atoms, 3×3×3 k-mesh): 35 s on 16 vCPUs (AMD EPYC).", "Our DFT code, r²SCAN single point, 2 runs (14 atoms): 11 s (3×3×3 k-mesh) and 12 s (5×5×5 k-mesh) on 4 vCPUs (AMD EPYC).", "Our DFT code, r²SCAN single point with band energies, 3 runs (14 atoms): from 8 s (3×3×3 k-mesh, bands at 2 k-points) to 14 s (3×3×3 k-mesh, bands at 22 k-points) on 4 vCPUs (AMD EPYC), summing to 35 s.", "Our DFT code, HSE06 single point (14 atoms, 3×3×3 k-mesh): 29 s on 16 vCPUs (AMD EPYC).", "Our DFT code, r²SCAN DFPT Γ-point phonons, permittivity and Born charges with their ground state (14 atoms, 4×4×4 k-mesh, further k-points of its own for the field's response): 64 s on 16 vCPUs (AMD EPYC).", "pydefect, finite-size charge corrections, 9 runs: 2 s each on 4 vCPUs, summing to 18 s.", "Its runs, timed or not, include those on the perfect crystal, and the semilocal search for the defect's structures."]}}